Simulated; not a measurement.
{"formula": "K2AgCuCl6", "space_group": "C2/m", "property": "relaxed structure and formation energy", "method": {"name": "r²SCAN+U+rVV10 (U = 3 eV on Cu)", "program": "dft", "known_error": "On oxides, oxysalts and halides of mono- and divalent Cu in our tests, each left out of the fit of its elements' energies, it missed measured formation enthalpies by 0.02 eV per atom on average. Its competing phases and elements may have used any of our builds. Put on one zero, their energies agreed within 0.13 meV per atom in nine of ten, but about one magnetic run in fifty ended in another state."}, "notes": ["A learned potential took the relaxation's first steps, and DFT finished it. No distortion of lower symmetry was looked for, except any that an order of spins or orbitals brings, so the crystal may be unstable against one.", "The hull is built from a list of measured and predicted phases of these elements, in the same method. Most of those were relaxed by a learned potential and then loosely by DFT, which in a few left the potential's cell as it was.", "The energies of the metals with a U, and of O₂, F₂ and Cl₂, each have a shift that is fitted to measured formation enthalpies.", "The states at the Fermi level are averaged over about 0.1 eV.", "A label such as Cl1 counts that element's sites, in the structure's order.", "The formation energy is relative to bcc K, fcc Ag, Cu's fitted energy and Cl₂'s fitted energy.", "Our list of phases has no other structure of this formula, so none was compared.", "r²SCAN+U+rVV10 can choose the wrong magnetic order, or give one to a crystal that really has none."], "caution": "Some of these results are doubtful; see the notes after them.", "structure": {"cell": {"a": 9.515, "b": 10.094, "c": 6.808, "beta": 132.99}, "sites": [["K", "4g", 0, 0.2529, 0], ["Ag", "2c", 0, 0, 0.5], ["Cu", "2d", 0, 0.5, 0.5], ["Cl", "4h", 0, 0.2746, 0.5], ["Cl", "4i", 0.1968, 0, 0.979], ["Cl", "4i", 0.3019, 0, 0.5854]], "relaxed_in": "r²SCAN+U+rVV10 (U = 3 eV on Cu)", "before_relaxation": {"source": "a calculated one from the Alexandria database", "space_group": "C2/m", "cell": {"a": 9.893, "b": 9.98, "c": 7.04, "beta": 130.91}, "sites": [["K", "4g", 0, 0.2534, 0], ["Ag", "2c", 0, 0, 0.5], ["Cu", "2d", 0, 0.5, 0.5], ["Cl", "4h", 0, 0.273, 0.5], ["Cl", "4i", 0.1868, 0, 0.9539], ["Cl", "4i", 0.3154, 0, 0.5818]]}}, "values": {"formation_energy_eV_per_atom": -1.295, "energy_above_hull_meV_per_atom": 21, "band_gap_eV": 0.0, "states_at_fermi_level_per_eV_per_atom": 0.13, "unenhanced_sommerfeld_coefficient_mJ_per_K2_per_mol_of_atoms": 0.31, "density_g_per_cm3": 3.21, "volume_Å3_per_atom": 23.92, "magnetic_order": "antiferromagnetic", "kind_of_order_is_decided_in_this_method": true, "net_moment_μB_per_formula_unit": 0.0, "dimensions_of_bonding": 3, "is_polar": false, "nearest_neighbours_Å": {"Cu–Cl": 2.28, "Ag–Cl": 2.41, "K–Cl": 3.23}, "neighbours": {"K": "12 Cl at 3.23 to 3.88 Å [distorted KCl₁₂ cuboctahedron]", "Ag": "6 Cl (2 at 2.41, 2 at 2.51 and 2 at 2.77 Å) [AgCl₆ octahedron, uneven bonds]", "Cu": "6 Cl (2 at 2.28, 2 at 2.32 and 2 at 2.64 Å) [CuCl₆ octahedron, uneven bonds]", "Cl1": "1 Cu at 2.28 Å, 1 Ag at 2.77 Å (Cu–Cl–Ag 180°) and 4 K (2 at 3.41 and 2 at 3.49 Å)", "Cl2": "1 Ag at 2.41 Å, 1 Cu at 2.64 Å (Ag–Cl–Cu 161°) and 4 K (2 at 3.23 and 2 at 3.74 Å)", "Cl3": "1 Cu at 2.32 Å, 1 Ag at 2.51 Å (Cu–Cl–Ag 160°) and 4 K (2 at 3.24 and 2 at 3.88 Å)"}, "lowest_mixture_of_other_formulas": [{"formula": "KCuCl3", "space_group": "P2_1/c", "share_of_atoms": 0.5, "formation_energy_eV_per_atom": -1.373, "structure_is_from": "the Materials Project"}, {"formula": "KAgCl3", "space_group": "Pnma", "share_of_atoms": 0.5, "formation_energy_eV_per_atom": -1.258, "structure_is_from": "Alexandria"}], "energy_above_that_mixture_meV_per_atom": 21}, "notes_on_the_results": {"notes": ["Through its 6 Cl, Ag shares corners with 6 Cu. Through its 6 Cl, Cu shares corners with 6 Ag. That count leaves out K.", "Against the structure on which the magnetic orders were first compared, the lowest one's relaxation strains the crystal by up to 2.6% and shifts atoms by up to 0.10 Å.", "Occupations of the d shells' natural orbitals, out of 1 for each spin, with U = 3 eV on Cu: Cu, majority 1.00 × 3, 0.98, 0.95 and minority 1.00 × 3, 0.96, 0.62.", "The electrons with a U may settle in several states, and this is the lowest that a search found in this cell.", "It has no gap, as the valence and conduction bands overlap, by at least 0.30 eV.", "The crystal comes out as a metal with its U, which suits insulators: a U favours moments, and an order of charges or orbitals that would open a gap can be missed."]}, "run_times": {"relaxation_and_ground_state": ["The learned potential PET-MAD, first guess at the structure, which DFT may not use (10 atoms): 16 s on 4 vCPUs (AMD EPYC).", "r²SCAN+U+rVV10 single point, 12 runs: from 11 s (10 atoms, 75 k-points, light settings) to 31 s (20 atoms, 16 k-points, spin-polarised, light settings) on 4 vCPUs (Intel Xeon), summing to 4.6 min.", "r²SCAN+U+rVV10 single point, 12 runs (spin-polarised): from 8 s (10 atoms, 80 k-points, light settings) to 52 s (20 atoms, 196 k-points) on 16 vCPUs, summing to 4.3 min.", "r²SCAN+U+rVV10 search for the lowest filling of the orbitals, 2 runs (spin-polarised, light settings): 24 s (10 atoms, 12 k-points) and 84 s (20 atoms, 8 k-points) on 4 vCPUs (Intel Xeon).", "r²SCAN+U+rVV10 relaxation, 2 runs (spin-polarised): 36 s (10 atoms, 168 k-points, 6 steps) and 1.8 min (20 atoms, 196 k-points, 7 steps) on 16 vCPUs (Intel Xeon).", "r²SCAN+U+rVV10 single point with band energies, 3 runs (20 atoms, 196 k-points, spin-polarised): from 39 s (bands at 10 k-points) to 1.9 min (bands at 161 k-points) on 16 vCPUs (Intel Xeon), summing to 3.4 min.", "Together these used 3.1 vCPU-hours."]}}